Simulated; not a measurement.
{"formula": "Ni2MnGeO6", "space_group": "R3", "property": "electric field gradients and quadrupole couplings", "method": {"name": "r²SCAN+U (U = 2.4 eV on Ni and 1.7 eV on Mn)", "program": "our DFT code", "known_error": "In our tests on 74 crystals, none a known magnet or with a U, 83 quadrupole couplings lay typically 10% from the measured ones, but small ones can be far off, and in four salts with nearly degenerate d orbitals Fe's Mössbauer splittings were mostly 1.6 to 3 times too large."}, "notes": ["The gradients are for atoms at rest. Vzz is the tensor's principal value of largest size. A coupling is the size of eQVzz/h, for the isotope's tabulated quadrupole moment Q (Stone, IAEA, INDC(NDS)-0833, 2021). A site's number counts its element's sites in the structure's order.", "The gradients are those of the magnetic state, whose order, uneven filling of the orbitals or slight distortion can give a site a gradient or an asymmetry that the structure's symmetry forbids. Where it makes a site's atoms differ, the largest is given. An NQR line leaves out the hyperfine field of that order, which would split it.", "The remaining notes are on the crystal's structure and ground state.", "In our tests on oxides, the gap in r²SCAN with a U missed measured ones by 0.5 eV on average, and was about as often too wide as too narrow.", "r²SCAN+U can choose the wrong magnetic order, or give one to a crystal that really has none."], "caution": "Some of these results are doubtful; see the notes after them.", "values": {"sites": {"Ni1": {"Vzz_1e21_V_per_m2": -0.125, "asymmetry": 0.0, "isotope": "61Ni", "quadrupole_coupling_size_MHz": 0.491, "highest_NQR_line_MHz": 0.246}, "Ni2": {"Vzz_1e21_V_per_m2": 0.5, "asymmetry": 0.0, "isotope": "61Ni", "quadrupole_coupling_size_MHz": 1.94, "highest_NQR_line_MHz": 0.972}, "Mn": {"Vzz_1e21_V_per_m2": 0.191, "asymmetry": 0.0, "Vzz_axis": "along c", "isotope": "55Mn", "quadrupole_coupling_size_MHz": 1.52, "highest_NQR_line_MHz": 0.457}, "Ge": {"Vzz_1e21_V_per_m2": 2.16, "asymmetry": 0.0, "isotope": "73Ge", "quadrupole_coupling_size_MHz": 10.2, "highest_NQR_line_MHz": 1.71}, "O1": {"Vzz_1e21_V_per_m2": 8.51, "asymmetry": 0.44, "isotope": "17O", "quadrupole_coupling_size_MHz": 5.27, "highest_NQR_line_MHz": 1.52}, "O2": {"Vzz_1e21_V_per_m2": 8.01, "asymmetry": 0.5, "isotope": "17O", "quadrupole_coupling_size_MHz": 4.96, "highest_NQR_line_MHz": 1.42}}}, "structure": {"cell": {"a": 4.963, "c": 13.244}, "sites": [["Ni", "3a", 0, 0, 0], ["Ni", "3a", 0, 0, 0.4997], ["Mn", "3a", 0, 0, 0.204], ["Ge", "3a", 0, 0, 0.7065], ["O", "9b", 0.0462, 0.3471, 0.7729], ["O", "9b", 0.0485, 0.6997, 0.2742]], "relaxed_in": "r²SCAN+U (U = 2.4 eV on Ni and 1.7 eV on Mn)", "starting_structure": "a calculated one from the Alexandria database"}, "ground_state": {"method": "r²SCAN+U", "program": "our DFT code", "energy_above_hull_meV_per_atom": 79, "magnetic_order": "ferrimagnetic", "kind_of_order_is_decided_in_this_method": false}, "notes_on_the_results": {"notes": ["By Löwdin's projections, Mn's d orbitals hold 4.97 electrons, and dxy + dx²−y² − (dxz + dyz)/2 − dz² is 0.00, with z along the axis of Vzz. These counts move charge from anions to cations, so they compare only between sites with like neighbours, and to about 0.03 electron. A positive imbalance makes Vzz more positive, but uneven p orbitals, which aren't counted, often outweigh it.", "The gradient at Ni1 and Ni2 is less sure than the known error says. In our repeats of gradients over 0.3 × 10²¹ V/m² that passed our other checks, our DFT code's and VASP's sizes differed by over a quarter at 17 of 48 sites of Ni and 12 of 44 of Ir, against 4% of all others.", "The remaining notes are on the crystal's structure and ground state.", "The magnetic order is undecided, since the lowest states are too close to rank with confidence."]}, "run_times": {"this_property": ["Our DFT code, r²SCAN+U single point with electric field gradients (10 atoms, 432 k-points, spin-polarised): 79 s on 4 vCPUs (AMD EPYC).", "Our DFT code, r²SCAN+U single point (10 atoms, 432 k-points, spin-polarised): 86 s on 4 vCPUs (AMD EPYC).", "Together these used 11 vCPU-minutes."]}}